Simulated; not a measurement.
{"formula": "BaMgSi", "space_group": "P4/nmm", "property": "Seebeck coefficient against doping and temperature", "of": {"carriers": "electrons"}, "method": {"name": "Boltzmann equation at a constant relaxation time, on r²SCAN's bands with spin–orbit coupling", "program": "The DFT code and BoltzTraP2 26.3.1", "known_error": "In our tests on six undoped semimetals at 300 K, it had the wrong sign in four, and missed the measured coefficients by 9 to 177 μV/K. In later tests with the DFT code on ScAs and WSi₂, whose bands overlap by over 1 eV, it had the right signs, and missed their small coefficients by up to 7 μV/K. Our only test on a doped crystal whose bands overlap by over 0.1 eV in r²SCAN was Cu₃SbSe₄, which is really a semiconductor, and there it missed measured coefficients by up to 340 μV/K."}, "notes": ["BoltzTraP2 interpolated the bands from 462 k-points that symmetry leaves distinct, and misses further points near the edges by about 1 meV.", "Each mass is that of one parabolic band with as many electrons and the same conductivity or Seebeck coefficient. Those are of the electrons alone, and count the undoped crystal's own among them.", "The values without an axis are for grains of all orientations side by side.", "While one sign of carrier conducts, the coefficient depends on how the relaxation time changes with energy, and not on its length. The second set of values has scattering in proportion to the density of states, which in doped crystals missed measurements by more, nearly always falling short, and sometimes had the wrong sign. Among undoped semimetals it had the measured sign in CoSi, NbP, NbAs, TaAs and ScAs, but on r²SCAN's bands not in Fe₂VAl.", "Doping only moves the Fermi level in the static crystal's bands, which is crude at 10²¹ per cm³. Phonon drag and polarons are left out, and whether the crystal can be so doped or so heated isn't calculated."], "caution": "Some of these results are doubtful; see the notes after them.", "structure": {"origin_choice": 2, "cell": {"a": 4.651, "c": 7.87}, "sites": [["Ba", "2c", 0.25, 0.25, 0.3381], ["Mg", "2a", 0.75, 0.25, 0], ["Si", "2c", 0.25, 0.25, 0.7976]], "relaxed_in": "r²SCAN", "starting_structure": "a measured one from the Crystallography Open Database"}, "values": {"net_doping_per_cm3": [1e+18, 1e+19, 1e+20, 1e+21], "seebeck_coefficient_microvolt_per_K": {"300 K": [11, 11, 8, -16], "600 K": [18, 18, 12, -36], "900 K": [22, 21, 13, -52]}, "seebeck_coefficient_with_scattering_by_density_of_states_microvolt_per_K": {"300 K": [1, 0, -2, 7], "600 K": [0, 0, -5, 9], "900 K": [-5, -5, -9, 7]}, "seebeck_coefficient_by_axis_microvolt_per_K": {"a": {"300 K": [15, 14, 11, -16], "600 K": [25, 25, 19, -35], "900 K": [31, 30, 22, -50]}, "c": {"300 K": [-12, -11, -10, -16], "600 K": [-24, -24, -23, -39], "900 K": [-39, -39, -39, -62]}}, "conductivity_over_relaxation_time_1e18_per_ohm_m_s": {"300 K": [28, 28, 27, 44], "600 K": [29, 29, 28, 44], "900 K": [31, 31, 30, 43]}, "conductivity_over_relaxation_time_by_axis_1e18_per_ohm_m_s": {"a": {"300 K": [36, 36, 34, 54], "600 K": [38, 38, 36, 53], "900 K": [41, 40, 39, 53]}, "c": {"300 K": [12, 12, 13, 24], "600 K": [12, 12, 13, 24], "900 K": [12, 13, 13, 24]}}, "undoped_seebeck_coefficient_microvolt_per_K": {"300 K": 11, "600 K": 19, "900 K": 22}, "undoped_seebeck_coefficient_with_scattering_by_density_of_states_microvolt_per_K": {"300 K": 1, "600 K": 0, "900 K": -5}, "undoped_seebeck_coefficient_by_axis_microvolt_per_K": {"a": {"300 K": 15, "600 K": 25, "900 K": 31}, "c": {"300 K": -12, "600 K": -24, "900 K": -39}}, "undoped_conductivity_over_relaxation_time_1e18_per_ohm_m_s": {"300 K": 28, "600 K": 29, "900 K": 31}, "undoped_conductivity_over_relaxation_time_by_axis_1e18_per_ohm_m_s": {"a": {"300 K": 36, "600 K": 38, "900 K": 41}, "c": {"300 K": 12, "600 K": 12, "900 K": 12}}, "undoped_carriers_of_each_sign_per_cm3": {"300 K": 1.9e+20, "600 K": 2.1e+20, "900 K": 2.4e+20}, "fermi_level_above_the_conduction_band_bottom_eV": {"300 K": [0.21, 0.22, 0.25, 0.6], "600 K": [0.22, 0.22, 0.25, 0.58], "900 K": [0.22, 0.23, 0.26, 0.56]}, "conductivity_mass_in_electron_masses": {"300 K": [0.4, 0.4, 0.44, 0.65], "600 K": [0.42, 0.42, 0.45, 0.65], "900 K": [0.45, 0.46, 0.48, 0.67]}, "seebeck_mass_in_electron_masses": {"300 K": [0.37, 0.37, 0.39, 0.53], "600 K": [0.4, 0.4, 0.41, 0.62], "900 K": [0.44, 0.44, 0.44, 0.67]}, "highest_power_factor_over_relaxation_time_1e10_W_per_m_K2_s": {"300 K": 1.1, "600 K": 5.6, "900 K": 12}, "doping_at_that_power_factor_per_cm3": {"300 K": 1e+21, "600 K": 1e+21, "900 K": 1e+21}, "seebeck_coefficient_at_that_power_factor_microvolt_per_K": {"300 K": -16, "600 K": -36, "900 K": -52}, "overlap_of_these_bands_eV": 0.4}, "ground_state": {"method": "r²SCAN", "program": "dft", "energy_above_hull_meV_per_atom": 0, "magnetic_order": "none"}, "notes_on_the_results": {"notes": ["The undoped crystal's own electrons and holes change the coefficient by 10 μV/K or more up to 10²⁰ per cm³ at 300 K, up to 10²⁰ at 600 K and up to 10²⁰ at 900 K, and the second set's often at heavier doping and lower temperature too. Those values, of which some even have their sign reversed, hang on the overlap, and on giving electrons and holes the same relaxation time. r²SCAN can close a real gap. HSE06 gives these bands no gap.", "The bands have an overlap of 0.40 eV, against an overlap of 0.45 eV without spin–orbit coupling. A narrow gap or an overlap can change much with the method, and these results with it.", "Within 0.3 eV of their bottom, the conduction bands have minima at a point near k = (0.06, 0.06, 0) (4 valleys). Here k is in the reciprocal axes of the conventional cell. Valleys with a barrier of under 15 meV between them count as one.", "If the real crystal has a gap, even HSE06 may leave it too narrow or closed, since the structure was relaxed without one, which can move the bonds that set it.", "The undoped values hang on the overlap, and the coefficient above all on the assumption that electrons and holes have the same relaxation time. At 900 K the two sets disagree even in its sign, so the bands alone don't settle it.", "The highest power factor is sought among the dopings of 10¹⁷ to 10²¹ per cm³ that give the coefficient the carriers' own sign, and leave the Fermi level within 0.5 eV of the overlap. At 300, 600 and 900 K it is still rising at one of those limits. At 300, 600 and 900 K its coefficient is under 100 μV/K in size, so the carriers' own conduction of heat would leave a poor thermoelectric.", "The remaining notes are on the crystal's structure and ground state.", "Learned potentials relaxed some other structures of this formula and put them higher, and DFT didn't calculate them, so one may still be lower."]}, "run_times": {"this_property": ["r²SCAN+SOC single point with band energies, 4 runs (6 atoms, 294 k-points): from 9 s (bands at 32 k-points) to 26 s (bands at 256 k-points) on 16 vCPUs (AMD EPYC), summing to 58 s.", "BoltzTraP2, band interpolation and Boltzmann transport (6 atoms, 8 bands, 462 irreducible k-points): 12 s on 4 vCPUs (AMD EPYC).", "BoltzTraP2, band interpolation and search for valleys (6 atoms, 8 bands, 462 irreducible k-points): 11 s on 4 vCPUs (AMD EPYC).", "Together these used 17 vCPU-minutes."]}}